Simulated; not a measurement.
{"formula": "KNaScF5", "space_group": "C2/c", "property": "band gap", "method": {"name": "HSE06, without phonons or spin–orbit coupling, but for the values that name the coupling", "program": "dft"}, "notes": ["Coordinates of k are in the reciprocal axes of the conventional cell."], "structure": {"cell": {"a": 6.914, "b": 10.233, "c": 7.826, "beta": 108.87}, "sites": [["K", "4e", 0, 0.3339, 0.25], ["Na", "4e", 0, 0.6796, 0.25], ["Sc", "4a", 0, 0, 0], ["F", "4e", 0, 0.0597, 0.25], ["F", "8f", 0.0909, 0.1822, 0.5826], ["F", "8f", 0.2054, 0.4512, 0.9391]], "relaxed_in": "r²SCAN", "starting_structure": "a calculated one from the Alexandria database"}, "values": {"band_gap_eV": 8.77, "gap_type": "indirect, but nearly direct", "valence_top_at": "zone-boundary point k = (0.5, 0.5, −0.5)", "conduction_bottom_at": "Γ", "least_direct_gap_eV": 8.78, "least_direct_gap_at": "Γ", "band_gap_with_spin_orbit_eV": 8.77}, "ground_state": {"method": "r²SCAN", "program": "dft", "energy_above_hull_meV_per_atom": 45, "band_gap_eV": 7.37, "magnetic_order": "none"}, "notes_on_the_results": {"notes": ["Spin–orbit coupling doesn't change the gap in r²SCAN on this structure, and so is taken not to change HSE06's."], "on_the_method": {"known_error": "In our tests on 19 halides to which it gave over 6 eV, HSE06 was 2 eV narrower than the measured gap on average."}}, "run_times": {"this_property": ["HSE06 single point with band energies (16 atoms, 3×3×3 k-mesh, bands at 7 k-points): 24 s on 16 vCPUs (Intel Xeon).", "r²SCAN+SOC single point with band energies (16 atoms, 45 k-points, with a search for the band edges over many further k-points): 22 s on 16 vCPUs (Intel Xeon).", "Together these used 12 vCPU-minutes.", "Of these, the runs added for a study of the band edges with spin–orbit coupling (methods run: r²SCAN+SOC) used 5.9 vCPU-minutes.", "A calculation may also rest on runs that weren't added for it."]}}